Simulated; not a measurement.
{"formula": "TlCoZrSe3", "space_group": "P2_1/m", "property": "magnetic ground state among collinear orders", "method": {"name": "r²SCAN+rVV10", "program": "dft", "known_error": "On insulators without a U in our tests, it told rightly whether a magnet has a net moment or is an antiferromagnet in 124 of 135, missed measured ordered moments by 0.4 μB on average, and gave an order to 9 of 22 that really have none. Its competing phases and elements may have used any of our builds. Put on one zero, their energies agreed within 0.13 meV per atom in nine of ten, but about one magnetic run in fifty ended in another state."}, "notes": ["The moments are spins alone, and a site's is that within a sphere whose radius is about 0.4 of its atom's shortest bond.", "The values with spin–orbit coupling rest on a further run, with no atom moved and the spins started along c. All the others leave it out.", "r²SCAN's large moments can open a gap in a chalcogenide or pnictide of Fe, Co or Ni that is really a metal, as FeSe is, though a real gap may also be over twice as wide.", "r²SCAN puts the magnetic metals Cr, Fe and Co too low in energy beside many of their compounds, so this crystal's energy above the hull may be too high."], "caution": "Some of these results are doubtful; see the notes after them.", "values": {"magnetic_order": "antiferromagnetic", "kind_of_order_is_decided_in_this_method": true, "net_moment_μB_per_formula_unit": 0.0, "site_moments_μB": {"Co": [1.82, -1.82], "Zr": [0.06, -0.06]}, "with_spin_orbit": {"sizes_of_spin_moments_μB": {"Co": 1.82}}, "without_it_on_the_same_k_points": {"sizes_of_spin_moments_μB": {"Co": 1.82}}, "list_of_orders": [{"order": "the ground state's order (spins opposed in all of the Co–Co pairs at 2.76 Å, none at 8.31 Å and none at 8.55 Å)", "energy_meV_per_magnetic_atom": -42}, {"order": "spins opposed in all of the Co–Co pairs at 2.76 Å, all at 8.31 Å and all at 8.55 Å", "energy_meV_per_magnetic_atom": -42}, {"order": "spins opposed in all of the Co–Co pairs at 2.76 Å, none at 8.31 Å and all at 8.55 Å", "energy_meV_per_magnetic_atom": -42}, {"order": "spins opposed in all of the Co–Co pairs at 2.76 Å, all at 8.31 Å and none at 8.55 Å", "energy_meV_per_magnetic_atom": -42}, {"order": "parallel spins", "energy_meV_per_magnetic_atom": 0}]}, "structure": {"cell": {"a": 8.646, "b": 3.804, "c": 9.586, "beta": 111.7}, "sites": [["Tl", "2e", 0.2384, 0.25, 0.2554], ["Co", "2e", 0.0786, 0.25, 0.6079], ["Zr", "2e", 0.6969, 0.25, 0.1657], ["Se", "2e", 0.0984, 0.25, 0.8656], ["Se", "2e", 0.5376, 0.25, 0.8557], ["Se", "2e", 0.7786, 0.25, 0.458]], "relaxed_in": "r²SCAN+rVV10", "starting_structure": "a calculated one from the Alexandria database"}, "ground_state": {"method": "r²SCAN+rVV10", "program": "dft", "energy_above_hull_meV_per_atom": 5}, "notes_on_the_results": {"notes": ["By their coarse meshes of k-points, the list's energies can be several meV off.", "Spins are opposed in all of the Co–Co pairs at 2.77 Å and in none at 3.80 Å. The spins form (101) layers 1.9 to 3.2 Å apart, two up and two down.", "This is the lowest state found from ten collinear starts. The list's distances and energies, per Co, are from rougher runs with fewer k-points, on the structure relaxed from parallel spins. With the two compared states relaxed and with the full k-points, this state lies 47 meV per Co below parallel spins. The list leaves out further states, from −37 up."]}}